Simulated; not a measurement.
{"material": "amorphous Hf₄₈Al₄₀Zr₁₂ oxide", "nominal_atomic_percent": {"Al": 14.29, "Hf": 17.14, "O": 64.29, "Zr": 4.29}, "how_its_cells_were_made": "The learned potential PET-MAD-S 1.6 cooled 6 melts of about 98 atoms (starting temperature 3700 to 4300 K) at 81 to 95 K/ps, with its pressure corrected to DFT's, to 45% of their starting temperature, and then to 300 K in a few ps. VASP, in r²SCAN+rVV10 without spin, then relaxed each glass's atoms and volume at 0 K. Springs kept the hot anions from pairing. So fast a quench leaves more disorder than a real glass has, and the composition may really crystallise or unmix.", "cell": "Number 4 of 6. One cell's values scatter about the glass's.", "atoms_in_the_cell": {"Al": 14, "Hf": 17, "O": 63, "Zr": 4}, "structure": {"method": "A learned potential's quench, last relaxed in r²SCAN+rVV10 by our DFT code.", "cubic_cell_side_angstrom": 10.445, "positions_angstrom": {"Al": [[9.36, 4.08, 4.1], [6.33, 10.04, 7.47], [9.98, 4.24, 9.79], [6.93, 2.37, 6.71], [2.47, 1.05, 0.9], [3.63, 9.39, 6.82], [7.52, 7.41, 8.49], [2.15, 3.52, 0.45], [9.93, 1.3, 0.12], [7.53, 4.91, 1.6], [6.61, 7.96, 5.61], [7.58, 10.35, 9.96], [1.26, 6.73, 0.17], [2.38, 6.76, 7.69]], "Hf": [[0.87, 2.13, 3.15], [9.11, 10.32, 5.33], [9.61, 2.8, 7.3], [4.46, 2.55, 5.25], [4.33, 6.18, 3.85], [4.83, 3.27, 1.87], [6.94, 3.08, 9.86], [0.14, 9.25, 8.27], [3.48, 9.02, 10.2], [1.69, 1.13, 6.31], [9.53, 6.2, 6.76], [6.26, 8.21, 1.97], [4.74, 6.07, 10.37], [1.87, 4.42, 5.37], [3.76, 10.2, 3.4], [9.02, 7.12, 3.03], [0.69, 9.36, 2.08]], "O": [[7.77, 0.13, 3.91], [5.43, 6.52, 5.43], [5.28, 3.55, 8.48], [7.5, 6.76, 6.75], [2.91, 7.19, 0.53], [7.67, 9.39, 6.36], [6.07, 4.62, 0.58], [9.42, 10.21, 9.65], [1.01, 4.94, 0.04], [5.31, 2.1, 0.25], [10.0, 8.84, 3.71], [2.38, 6.12, 4.21], [4.85, 1.51, 3.48], [9.29, 7.5, 8.49], [3.6, 4.52, 0.59], [0.47, 0.79, 4.68], [3.7, 4.52, 6.13], [1.97, 0.47, 2.56], [10.07, 6.47, 4.67], [1.59, 9.96, 0.18], [9.83, 0.44, 1.82], [8.38, 1.74, 6.0], [7.72, 3.26, 8.01], [2.17, 8.65, 3.36], [9.27, 2.49, 3.34], [9.79, 4.85, 8.2], [7.7, 6.83, 1.43], [7.12, 9.9, 1.22], [10.13, 2.54, 9.26], [6.32, 6.16, 8.9], [5.22, 8.09, 0.19], [3.82, 6.11, 8.43], [0.74, 2.32, 1.0], [2.8, 7.87, 6.38], [8.13, 1.61, 0.28], [2.45, 2.49, 4.64], [5.68, 1.16, 6.51], [7.36, 7.8, 3.91], [0.67, 4.08, 3.73], [3.39, 2.03, 7.03], [1.99, 9.97, 7.59], [6.9, 3.14, 2.28], [3.26, 10.41, 5.35], [8.53, 4.29, 0.27], [2.87, 2.6, 1.9], [7.02, 9.02, 8.87], [9.18, 4.34, 5.82], [10.34, 8.52, 6.34], [6.62, 0.97, 8.77], [1.46, 7.62, 8.98], [4.49, 4.2, 3.68], [4.28, 9.98, 8.54], [6.1, 3.68, 5.87], [10.24, 0.66, 7.21], [4.9, 8.61, 3.43], [5.16, 6.38, 2.08], [0.16, 7.47, 1.39], [2.72, 2.06, 9.84], [8.49, 5.15, 3.07], [1.2, 5.95, 6.66], [3.92, 10.33, 1.16], [1.02, 3.07, 6.65], [5.32, 8.86, 6.53]], "Zr": [[5.44, 5.24, 7.14], [4.42, 1.72, 8.73], [1.26, 7.75, 4.91], [7.85, 1.3, 2.41]]}}, "density": {"method": "The volume that VASP's r²SCAN+rVV10 gave after the learned potential's quench.", "known_error": "It was 4% from the measured density (root mean square) in 45 oxide glasses and dense films.", "g_per_cm3": 6.97}, "thermal_conductivity": {"method": "Calculated by the harmonic theory of Allen and Feldman, in r²SCAN+rVV10 without spin, by our plane-wave PAW DFT code. That relaxed the cell's atoms again at its volume, to 0.003 eV/Å, and found its force constants by perturbation theory, at 500 eV and Γ. They were interpolated to 4×4×4 wavevectors, with the long-ranged forces of the Born charges. A mode's diffusivity sums its couplings to the others by the heat flux, and we gave that sum's delta function a Gaussian's standard deviation of 1.3 meV, which is four spacings of the lower half of the modes. The modes have Bose–Einstein statistics, and the structure is frozen at every temperature. Anharmonicity, the long free paths of sound waves, any electrons' heat and a film's interfaces are left out.", "known_error": "It usually reads low, and it failed its check on films. For about 55 bulk oxide glasses at room temperature, it gave a median 0.8 of the measured value, and 0.65 to 1.1 for eight in ten. About a quarter of those were measured as diffusivities, which we multiplied by our own heat capacities. For 19 oxide and nitride films the median was 0.8 too, but that range was 0.5 to 1.6, and it predicted the changes between one laboratory's films no better than assuming none. In–Zn and In–Ga–Zn oxides read 0.45 to 0.75, and no oxide of Hf or Zr could be checked. Other temperatures are nearly unchecked, and the cold values can be much lower still, as Si₃N₄'s was at 100 K.", "at_300_k_w_per_m_k": 0.879, "along_x_y_and_z_at_300_k_w_per_m_k": [0.928, 0.91, 0.8], "by_temperature_w_per_m_k": {"100 K": 0.369, "150 K": 0.547, "200 K": 0.691, "250 K": 0.8, "300 K": 0.879, "400 K": 0.982, "500 K": 1.04, "600 K": 1.08}}, "dielectric_response": {"method": "Perturbation theory in r²SCAN+rVV10 by our DFT code, on a shifted 2×2×2 mesh, with the ions' part from the harmonic modes at Γ. One soft mode can dominate that part in a cell.", "known_error": "These weren't themselves checked against measurements. In 356 oxide cells both constants were a median 2% above those of a method in VASP, whose static constant erred by about 25% against measured oxides. That one was 1.6 to 1.8 times too high for five of nine films with much La or Zr, and only 0.4 to 0.6 of the four highest measured constants, those of Nb₂O₅, SrTa₂O₆, LaLuO₃ and a bismuth borate.", "electronic_dielectric_constant": 3.89, "static_dielectric_constant": 16.3, "mean_born_charges_e": {"Al": 2.99, "Hf": 4.8, "O": -2.28, "Zr": 5.06}}, "run_times": ["r²SCAN+rVV10 relaxation, perturbation theory with a field and Allen–Feldman sums in our DFT code (98 atoms): 555 s on 16 vCPUs (AMD EPYC)."]}